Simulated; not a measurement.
{"formula": "BaSrGdNbO6", "space_group": "P-1", "property": "Mössbauer parameters", "of": {"nucleus": "155Gd"}, "method": {"name": "r²SCAN", "program": "dft", "known_error": "In our tests its isomer shifts missed 17 measured ones by 0.02 mm/s on average, of a range of 0.7."}, "notes": ["The parameters are for atoms at rest. Velocities are for the γ ray of 86.5 keV. The coupling is eQVzz, for the ground level's tabulated quadrupole moment Q of +1270 mb (Stone, IAEA, INDC(NDS)-0833, 2021). A site's number counts its element's sites in the structure's order.", "The isomer shift is against a source in SmPd₃, from the density at the nucleus by a straight line that is fitted to the measured shifts of 17 sites. Thirteen of those sites are in closely related silicides, and none is in an oxide. In our tests on three metals, Vzz was 0.4 to 1.6 times the measured one.", "Spin–orbit coupling is left out, which can move the gradients at and beside Gd. In our tests it moved some heavy elements' by next to nothing, and Bi's in Bi₂Se₃ by over half.", "The gradients are those of the magnetic state, whose order, uneven filling of the orbitals or slight distortion can give a site a gradient or an asymmetry that the structure's symmetry forbids.", "Where the asymmetry is near 1, the signs and Vzz's axis say little.", "The remaining notes are on the crystal's structure and ground state.", "In a wide-gap oxide of Ti, V, Nb, Ta, Mo or W, the gap in r²SCAN is typically 0 to 15% below the measured edge of absorption, by our tests.", "r²SCAN can choose the wrong magnetic order, or give one to a crystal that really has none."], "caution": "The crystal's structure or ground state is in some doubt; see the notes after the results.", "structure": {"cell": {"a": 5.949, "b": 5.956, "c": 8.407, "alpha": 89.69, "beta": 89.77, "gamma": 89.71}, "sites": [["Ba", "2i", 0.0047, 0.516, 0.2502], ["Sr", "2i", 0.4972, 0.0245, 0.2492], ["Gd", "1a", 0, 0, 0], ["Gd", "1h", 0.5, 0.5, 0.5], ["Nb", "1b", 0, 0, 0.5], ["Nb", "1e", 0.5, 0.5, 0], ["O", "2i", 0.0729, 0.9865, 0.7327], ["O", "2i", 0.2066, 0.2605, 0.4759], ["O", "2i", 0.2366, 0.2965, 0.0197], ["O", "2i", 0.2619, 0.7967, 0.454], ["O", "2i", 0.3033, 0.7685, 0.0444], ["O", "2i", 0.4454, 0.5409, 0.7671]], "relaxed_in": "r²SCAN", "starting_structure": "a calculated one from the Alexandria database"}, "values": {"sites": {"Gd1": {"isomer_shift_mm_per_s": 0.44, "quadrupole_coupling_mm_per_s": -1.94, "Vzz_1e21_V_per_m2": -4.42, "asymmetry": 0.82, "Vzz_axis": "at 32° to its shortest bond (to O)"}, "Gd2": {"isomer_shift_mm_per_s": 0.44, "quadrupole_coupling_mm_per_s": -2.1, "Vzz_1e21_V_per_m2": -4.76, "asymmetry": 0.36, "Vzz_axis": "at 35° to its shortest bond (to O)"}}, "mean_isomer_shift_mm_per_s": 0.44}, "ground_state": {"method": "r²SCAN", "program": "dft", "energy_above_hull_meV_per_atom": 13, "magnetic_order": "ferromagnetic", "kind_of_order_is_decided_in_this_method": false}, "notes_on_the_results": {"notes": ["No hyperfine field is given, since in our tests at Eu and Gd its contact part was 3 to 8 times the whole measured field.", "The remaining notes are on the crystal's structure and ground state.", "The magnetic order is undecided, since the lowest states are too close to rank with confidence.", "The gap depends on the order: in r²SCAN and on the same k-points, another state, with opposed spins and no net moment, has a gap that is 0.09 eV wider."]}, "run_times": {"this_property": ["r²SCAN single point with electric field gradients (20 atoms, 140 k-points, spin-polarised): 89 s on 16 vCPUs (Intel Xeon)."]}}